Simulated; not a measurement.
{"formula": "RbBr", "space_group": "Fm-3m", "property": "the elastic constants, and the bulk, shear and Young's moduli", "method": {"name": "small strains, starting from the crystal as relaxed in r²SCAN", "program": "our DFT code", "run_in": "r²SCAN", "as_run": ["Our DFT code strained the relaxed crystal, in r²SCAN."], "in_general": "The cell is strained slightly along each independent direction, its atoms are relaxed, and the elastic constants are read from the stresses, in the ground state's own method and magnetic order. The moduli are Hill's means for a dense polycrystal at 0 K. They say how a perfect crystal gives at first, and nothing of when it yields or breaks. Our DFT code, VASP or ABINIT gives the forces and stresses, and our own scripts fit the constants to them. Outside our DFT code they also relax the atoms, and they correct VASP's stress for its cutoff."}, "notes": ["Our DFT code strained the relaxed crystal, in r²SCAN."], "caution": "Some of these results are doubtful; see the notes after them.", "values": {"bulk_modulus_in_GPa": 14, "shear_modulus_in_GPa": 7, "Young's_modulus_in_GPa": 18}, "structure": {"cell": {"a": 6.926}, "sites": [["Rb", "4a", 0, 0, 0], ["Br", "4b", 0.5, 0.5, 0.5]], "relaxed_in": "r²SCAN", "starting_structure": "a measured one from the Crystallography Open Database"}, "notes_on_the_results": {"notes": ["Elastic constants in GPa (atoms relaxed under strains of about 1%): C₁₁ = 34.4, C₁₂ = 3.8, C₄₄ = 4.0.", "A polycrystal, by Hill's mean: bulk modulus 14.0 GPa, shear modulus 7.1 GPa, Young's modulus 18.2 GPa, Poisson's ratio 0.28. The crystal is so anisotropic that the mean is only a rough guide, since Reuss's and Voigt's bounds put the shear modulus between 5.6 and 8.5 GPa."]}, "run_times": {"this_calculation": ["Our DFT code, r²SCAN relaxation in a fixed cell for the elastic constants, 2 runs (2 atoms, 6×6×6 k-mesh, 1 step): 3 s each on 4 vCPUs (Intel Xeon)."]}}